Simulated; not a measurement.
{"material": "AlP/ZnS₀.₉₃₇₅Se₀.₀₆₂₅ on AlP(110)", "family": "junctions between semiconductors of different families", "design": {"substrate": "AlP", "face": "110", "first": "AlP", "second": "ZnS0.9375Se0.0625"}, "junction": "AlP/ZnS₀.₉₃₇₅Se₀.₀₆₂₅ on AlP(110)", "substrate": "AlP", "face": "110", "method": "VASP. Each layer is strained to the substrate's lattice and relaxed in r²SCAN+rVV10. Its band edges are HSE06's, plus the shift that spin–orbit coupling gives the valence edge in r²SCAN. A superlattice of the two, relaxed in r²SCAN, lines them up. An alloy's conduction edge is the centre of its lowest unfolded valley. Its valence edge comes from the centre of its cell's three top levels, split again by the standard three-band formula, with its parents' calculated splitting under this strain and the cell's own strength of spin–orbit coupling.", "check_against_measurements": {"summary": "Against 14 measured junctions between families, the barrier for holes missed by 0.38 eV on average and by up to 0.75. Ten have germanium or its tin alloy as one side, six of them from one laboratory, and all ten steps came out too large in size. Only two join a III–V to a II–VI, and both came out about 0.2 eV too small. The other two, with silicon and copper chloride, came out 0.6 eV too small, and silicon-rich layers were left out of these rules after that was seen. Ten were measured on (001), where the offset depends on the interface's make-up, and all were calculated on (110). Barriers for electrons missed by 0.34 on average, their changes were no better than predicting none, and the gaps weren't scored.", "properties": {"barrier for holes": {"bar": "missed, with values 0.38 eV off on average against a bar of 0.34, though its error in a change is 0.17 where predicting no change has 0.49", "least_change_taken_as_resolved": "0.65 eV"}}, "failed": {"barrier for electrons": "an error in a change of 0.34 eV, against a bar of 0.17 and 0.33 for predicting no change"}}, "limits": "The atoms are at rest and the interfaces abrupt. Each layer is taken as coherent and uniform, whether or not it could be grown so. This method's gaps are mostly too small, by up to about 0.3 eV in cubic III–V compounds, 0.5 in cubic II–VI ones and 0.9 in ZnO, so it can close a narrow gap that is really open. Real interfaces between families mix and dope each other, which is left out. Against the centre of the top levels in cells of 256 atoms, in r²SCAN without spin–orbit coupling, an alloy's valence edge was mostly within 0.04 eV, but up to 0.12 too low in alloys of very unlike anions, whose highest, partly localised level lay up to 0.18 above it. The small cell also mixes the valleys, so the conduction edge can lie 0.3 eV above the cell's lowest level, and is then uncertain by about 0.1.", "definition": "A barrier is the step in energy that a carrier meets in passing from the first layer into the second, as the mean of the superlattice's two interfaces. For electrons it is the second layer's conduction edge less the first's, and for holes the first layer's valence edge less the second's.", "barriers_eV": {"HSE06": {"electrons": 0.311, "holes": 0.549}, "HSE06 with spin–orbit coupling": {"electrons": 0.311, "holes": 0.552}}, "alignment_as_calculated": "of type I, with both carriers in the first layer, though its smaller barrier is near enough to zero for the method's error to change the type", "first_layer": {"material": "AlP", "cell": "four atoms", "unstrained_a_by_Vegards_law_A": 5.463, "mean_strain_in_plane_percent": 0.0, "strain_along_growth_axis_percent": -0.0, "mean_tensile_stress_in_plane_GPa": -0.0, "mean_bond_lengths_A": {"Al–P": 2.366}, "band_gap_eV": {"HSE06": 2.269, "HSE06 with spin–orbit coupling": 2.25}, "HSE06_valleys_above_conduction_edge_eV": {"X": [0.0, 0.0, 0.0], "Δ": [0.17, 0.17, 0.17], "L": [1.37, 1.37, 1.37, 1.37], "Γ": [1.94]}, "r2SCAN_splitting_of_top_two_valence_bands_eV": 0.0, "structure_before_relaxing": {"cell_A": [[3.863, 0.0, 0.0], [0.0, 5.463, 0.0], [0.0, 0.0, 3.863]], "symbols": ["Al", "P", "Al", "P"], "positions_A": [[0.0, 0.0, 0.966], [0.0, 1.366, 2.897], [1.931, 2.732, 2.897], [1.931, 4.097, 0.966]]}, "structure_after_relaxing": {"cell_A": [[3.863, 0.0, 0.0], [0.0, 5.463, 0.0], [0.0, 0.0, 3.863]], "symbols": ["Al", "P", "Al", "P"], "positions_A": [[0.0, 0.0, 0.966], [0.0, 1.366, 2.897], [1.931, 2.732, 2.897], [1.931, 4.097, 0.966]]}}, "second_layer": {"material": "ZnS0.9375Se0.0625", "cell": "one special quasirandom structure of 32 atoms", "unstrained_a_by_Vegards_law_A": 5.389, "mean_strain_in_plane_percent": 1.37, "strain_along_growth_axis_percent": -1.04, "mean_tensile_stress_in_plane_GPa": 2.0, "mean_bond_lengths_A": {"Zn–S": 2.342, "Zn–Se": 2.427}, "band_gap_eV": {"HSE06": 3.129, "HSE06 with spin–orbit coupling": 3.113}, "HSE06_valleys_above_conduction_edge_eV": {"Γ": [0.0], "X": [1.07, 1.07, 1.08], "L": [1.14, 1.14, 1.32, 1.32], "Δ": [1.21, 1.21, 1.22]}, "splitting_of_top_two_valence_bands_from_its_parents_under_this_strain_eV": 0.107, "small_cells_own_highest_level_above_the_valence_edge_eV": 0.007, "structure_before_relaxing": {"cell_A": [[7.726, 0.0, 0.0], [0.0, 10.926, 0.0], [0.0, 0.0, 7.559]], "symbols": ["Zn", "S", "Zn", "S", "Zn", "S", "Zn", "S", "Zn", "S", "Zn", "S", "Zn", "S", "Zn", "S", "Zn", "S", "Zn", "S", "Zn", "S", "Zn", "S", "Zn", "S", "Zn", "S", "Zn", "S", "Zn", "Se"], "positions_A": [[0.0, 0.0, 0.945], [0.0, 1.366, 2.835], [1.931, 2.732, 2.835], [1.931, 4.097, 0.945], [0.0, 0.0, 4.724], [0.0, 1.366, 6.614], [1.931, 2.732, 6.614], [1.931, 4.097, 4.724], [0.0, 5.463, 0.945], [0.0, 6.829, 2.835], [1.931, 8.194, 2.835], [1.931, 9.56, 0.945], [0.0, 5.463, 4.724], [0.0, 6.829, 6.614], [1.931, 8.194, 6.614], [1.931, 9.56, 4.724], [3.863, 0.0, 0.945], [3.863, 1.366, 2.835], [5.794, 2.732, 2.835], [5.794, 4.097, 0.945], [3.863, 0.0, 4.724], [3.863, 1.366, 6.614], [5.794, 2.732, 6.614], [5.794, 4.097, 4.724], [3.863, 5.463, 0.945], [3.863, 6.829, 2.835], [5.794, 8.194, 2.835], [5.794, 9.56, 0.945], [3.863, 5.463, 4.724], [3.863, 6.829, 6.614], [5.794, 8.194, 6.614], [5.794, 9.56, 4.724]]}, "structure_after_relaxing": {"cell_A": [[7.726, 0.0, 0.0], [0.0, 10.926, 0.0], [0.0, 0.0, 7.542]], "symbols": ["Zn", "S", "Zn", "S", "Zn", "S", "Zn", "S", "Zn", "S", "Zn", "S", "Zn", "S", "Zn", "S", "Zn", "S", "Zn", "S", "Zn", "S", "Zn", "S", "Zn", "S", "Zn", "S", "Zn", "S", "Zn", "Se"], "positions_A": [[0.002, -0.013, 0.943], [0.009, 1.395, 2.816], [1.931, 2.739, 2.822], [1.931, 4.112, 0.943], [0.061, 0.043, 4.714], [0.009, 1.395, 6.612], [1.931, 2.739, 6.606], [1.931, 4.111, 4.714], [0.005, 5.437, 0.943], [0.011, 6.822, 2.821], [1.931, 8.182, 2.826], [1.931, 9.571, 0.943], [-0.001, 5.448, 4.714], [0.011, 6.822, 6.607], [1.931, 8.182, 6.602], [1.931, 9.569, 4.714], [3.861, -0.013, 0.943], [3.854, 1.395, 2.816], [5.794, 2.722, 2.829], [5.794, 4.107, 0.943], [3.802, 0.043, 4.714], [3.854, 1.395, 6.612], [5.794, 2.722, 6.599], [5.794, 4.107, 4.714], [3.858, 5.437, 0.943], [3.852, 6.822, 2.821], [5.794, 8.127, 2.771], [5.794, 9.572, 0.943], [3.864, 5.448, 4.714], [3.852, 6.822, 6.607], [5.794, 8.127, 6.656], [5.794, 9.575, 4.714]]}}, "superlattice_before_relaxing": {"cell_A": [[7.726, 0.0, 0.0], [0.0, 10.926, 0.0], [0.0, 0.0, 30.536]], "symbols": ["Al", "P", "Al", "P", "Al", "P", "Al", "P", "Al", "P", "Al", "P", "Al", "P", "Al", "P", "Al", "P", "Al", "P", "Al", "P", "Al", "P", "Al", "P", "Al", "P", "Al", "P", "Al", "P", "Al", "P", "Al", "P", "Al", "P", "Al", "P", "Al", "P", "Al", "P", "Al", "P", "Al", "P", "Al", "P", "Al", "P", "Al", "P", "Al", "P", "Al", "P", "Al", "P", "Al", "P", "Al", "P", "Zn", "S", "Zn", "S", "Zn", "S", "Zn", "S", "Zn", "S", "Zn", "S", "Zn", "S", "Zn", "S", "Zn", "S", "Zn", "S", "Zn", "S", "Zn", "S", "Zn", "S", "Zn", "S", "Zn", "S", "Zn", "Se", "Zn", "S", "Zn", "S", "Zn", "S", "Zn", "S", "Zn", "S", "Zn", "S", "Zn", "S", "Zn", "S", "Zn", "S", "Zn", "S", "Zn", "S", "Zn", "S", "Zn", "S", "Zn", "S", "Zn", "S", "Zn", "Se"], "positions_A": [[0.0, 0.0, 0.966], [0.0, 1.366, 2.897], [1.931, 2.732, 2.897], [1.931, 4.097, 0.966], [0.0, 0.0, 4.829], [0.0, 1.366, 6.76], [1.931, 2.732, 6.76], [1.931, 4.097, 4.829], [0.0, 0.0, 8.692], [0.0, 1.366, 10.623], [1.931, 2.732, 10.623], [1.931, 4.097, 8.692], [0.0, 0.0, 12.554], [0.0, 1.366, 14.486], [1.931, 2.732, 14.486], [1.931, 4.097, 12.554], [0.0, 5.463, 0.966], [0.0, 6.829, 2.897], [1.931, 8.194, 2.897], [1.931, 9.56, 0.966], [0.0, 5.463, 4.829], [0.0, 6.829, 6.76], [1.931, 8.194, 6.76], [1.931, 9.56, 4.829], [0.0, 5.463, 8.692], [0.0, 6.829, 10.623], [1.931, 8.194, 10.623], [1.931, 9.56, 8.692], [0.0, 5.463, 12.554], [0.0, 6.829, 14.486], [1.931, 8.194, 14.486], [1.931, 9.56, 12.554], [3.863, 0.0, 0.966], [3.863, 1.366, 2.897], [5.794, 2.732, 2.897], [5.794, 4.097, 0.966], [3.863, 0.0, 4.829], [3.863, 1.366, 6.76], [5.794, 2.732, 6.76], [5.794, 4.097, 4.829], [3.863, 0.0, 8.692], [3.863, 1.366, 10.623], [5.794, 2.732, 10.623], [5.794, 4.097, 8.692], [3.863, 0.0, 12.554], [3.863, 1.366, 14.486], [5.794, 2.732, 14.486], [5.794, 4.097, 12.554], [3.863, 5.463, 0.966], [3.863, 6.829, 2.897], [5.794, 8.194, 2.897], [5.794, 9.56, 0.966], [3.863, 5.463, 4.829], [3.863, 6.829, 6.76], [5.794, 8.194, 6.76], [5.794, 9.56, 4.829], [3.863, 5.463, 8.692], [3.863, 6.829, 10.623], [5.794, 8.194, 10.623], [5.794, 9.56, 8.692], [3.863, 5.463, 12.554], [3.863, 6.829, 14.486], [5.794, 8.194, 14.486], [5.794, 9.56, 12.554], [0.002, 10.913, 16.394], [0.009, 1.395, 18.267], [1.931, 2.739, 18.274], [1.931, 4.112, 16.394], [0.061, 0.043, 20.166], [0.009, 1.395, 22.064], [1.931, 2.739, 22.057], [1.931, 4.111, 20.166], [0.005, 5.437, 16.394], [0.011, 6.822, 18.273], [1.931, 8.182, 18.277], [1.931, 9.571, 16.394], [7.725, 5.448, 20.166], [0.011, 6.822, 22.058], [1.931, 8.182, 22.054], [1.931, 9.569, 20.166], [3.861, 10.913, 16.394], [3.854, 1.395, 18.267], [5.794, 2.722, 18.28], [5.794, 4.107, 16.394], [3.802, 0.043, 20.166], [3.854, 1.395, 22.064], [5.794, 2.722, 22.051], [5.794, 4.107, 20.166], [3.858, 5.437, 16.394], [3.852, 6.822, 18.273], [5.794, 8.127, 18.223], [5.794, 9.572, 16.394], [3.864, 5.448, 20.166], [3.852, 6.822, 22.058], [5.794, 8.127, 22.108], [5.794, 9.575, 20.165], [0.002, 10.913, 23.937], [0.009, 1.395, 25.809], [1.931, 2.739, 25.816], [1.931, 4.112, 23.937], [0.061, 0.043, 27.708], [0.009, 1.395, 29.606], [1.931, 2.739, 29.599], [1.931, 4.111, 27.708], [0.005, 5.437, 23.937], [0.011, 6.822, 25.815], [1.931, 8.182, 25.82], [1.931, 9.571, 23.937], [7.725, 5.448, 27.708], [0.011, 6.822, 29.6], [1.931, 8.182, 29.596], [1.931, 9.569, 27.708], [3.861, 10.913, 23.937], [3.854, 1.395, 25.809], [5.794, 2.722, 25.822], [5.794, 4.107, 23.937], [3.802, 0.043, 27.708], [3.854, 1.395, 29.606], [5.794, 2.722, 29.593], [5.794, 4.107, 27.708], [3.858, 5.437, 23.937], [3.852, 6.822, 25.815], [5.794, 8.127, 25.765], [5.794, 9.572, 23.937], [3.864, 5.448, 27.708], [3.852, 6.822, 29.6], [5.794, 8.127, 29.65], [5.794, 9.575, 27.708]]}, "superlattice_after_relaxing": {"cell_A": [[7.726, 0.0, 0.0], [0.0, 10.926, 0.0], [0.0, 0.0, 30.536]], "symbols": ["Al", "P", "Al", "P", "Al", "P", "Al", "P", "Al", "P", "Al", "P", "Al", "P", "Al", "P", "Al", "P", "Al", "P", "Al", "P", "Al", "P", "Al", "P", "Al", "P", "Al", "P", "Al", "P", "Al", "P", "Al", "P", "Al", "P", "Al", "P", "Al", "P", "Al", "P", "Al", "P", "Al", "P", "Al", "P", "Al", "P", "Al", "P", "Al", "P", "Al", "P", "Al", "P", "Al", "P", "Al", "P", "Zn", "S", "Zn", "S", "Zn", "S", "Zn", "S", "Zn", "S", "Zn", "S", "Zn", "S", "Zn", "S", "Zn", "S", "Zn", "S", "Zn", "S", "Zn", "S", "Zn", "S", "Zn", "S", "Zn", "S", "Zn", "Se", "Zn", "S", "Zn", "S", "Zn", "S", "Zn", "S", "Zn", "S", "Zn", "S", "Zn", "S", "Zn", "S", "Zn", "S", "Zn", "S", "Zn", "S", "Zn", "S", "Zn", "S", "Zn", "S", "Zn", "S", "Zn", "Se"], "positions_A": [[0.002, 0.031, 0.997], [-0.001, 1.447, 2.888], [1.931, 2.814, 2.913], [1.931, 4.159, 0.988], [0.0, 0.085, 4.827], [0.0, 1.454, 6.757], [1.931, 2.819, 6.771], [1.931, 4.182, 4.842], [0.0, 0.087, 8.687], [0.0, 1.452, 10.617], [1.931, 2.818, 10.63], [1.931, 4.185, 8.7], [0.0, 0.091, 12.549], [-0.001, 1.426, 14.484], [1.931, 2.757, 14.449], [1.931, 4.182, 12.567], [0.002, 5.489, 1.009], [-0.001, 6.917, 2.89], [1.931, 8.285, 2.904], [1.931, 9.621, 0.966], [0.0, 5.549, 4.825], [0.0, 6.915, 6.757], [1.931, 8.281, 6.769], [1.931, 9.645, 4.839], [0.0, 5.549, 8.687], [0.0, 6.914, 10.616], [1.931, 8.281, 10.632], [1.931, 9.647, 8.7], [0.001, 5.553, 12.549], [-0.001, 6.895, 14.48], [1.931, 8.228, 14.457], [1.931, 9.647, 12.57], [3.861, 0.031, 0.997], [3.864, 1.447, 2.888], [5.794, 2.819, 2.905], [5.794, 4.159, 0.973], [3.863, 0.085, 4.827], [3.863, 1.454, 6.757], [5.794, 2.818, 6.769], [5.794, 4.182, 4.838], [3.863, 0.087, 8.687], [3.863, 1.452, 10.617], [5.794, 2.818, 10.632], [5.794, 4.185, 8.7], [3.863, 0.091, 12.549], [3.864, 1.426, 14.484], [5.794, 2.761, 14.456], [5.794, 4.183, 12.57], [3.86, 5.489, 1.009], [3.864, 6.917, 2.89], [5.794, 8.289, 2.92], [5.794, 9.624, 0.989], [3.863, 5.549, 4.825], [3.863, 6.915, 6.757], [5.794, 8.279, 6.774], [5.794, 9.647, 4.851], [3.863, 5.549, 8.687], [3.863, 6.914, 10.616], [5.794, 8.279, 10.627], [5.794, 9.648, 8.7], [3.862, 5.553, 12.549], [3.864, 6.895, 14.48], [5.794, 8.229, 14.44], [5.794, 9.649, 12.558], [0.002, 10.921, 16.319], [0.01, 1.307, 18.274], [1.931, 2.647, 18.258], [1.931, 4.049, 16.367], [0.059, -0.047, 20.165], [0.008, 1.302, 22.066], [1.931, 2.644, 22.048], [1.931, 4.018, 20.151], [0.002, 5.453, 16.301], [0.013, 6.725, 18.274], [1.931, 8.082, 18.273], [1.931, 9.508, 16.391], [7.726, 5.359, 20.165], [0.011, 6.731, 22.061], [1.931, 8.094, 22.046], [1.931, 9.478, 20.153], [3.861, 10.921, 16.319], [3.853, 1.307, 18.274], [5.794, 2.627, 18.275], [5.794, 4.046, 16.383], [3.804, -0.047, 20.165], [3.855, 1.302, 22.066], [5.794, 2.633, 22.042], [5.794, 4.019, 20.154], [3.86, 5.453, 16.301], [3.85, 6.725, 18.274], [5.794, 8.026, 18.195], [5.794, 9.509, 16.363], [3.863, 5.359, 20.165], [3.852, 6.731, 22.061], [5.794, 8.042, 22.091], [5.794, 9.48, 20.136], [0.001, 10.824, 23.941], [0.008, 1.302, 25.82], [1.931, 2.644, 25.812], [1.931, 4.016, 23.93], [0.059, -0.059, 27.713], [0.009, 1.332, 29.613], [1.931, 2.747, 29.684], [1.931, 4.014, 27.702], [0.005, 5.346, 23.941], [0.011, 6.729, 25.823], [1.931, 8.092, 25.812], [1.931, 9.481, 23.93], [7.725, 5.348, 27.713], [0.011, 6.758, 29.611], [1.931, 8.189, 29.672], [1.931, 9.473, 27.696], [3.862, 10.824, 23.941], [3.855, 1.302, 25.82], [5.794, 2.632, 25.817], [5.794, 4.015, 23.93], [3.804, -0.059, 27.713], [3.854, 1.332, 29.613], [5.794, 2.732, 29.673], [5.794, 4.013, 27.699], [3.858, 5.346, 23.941], [3.851, 6.729, 25.823], [5.794, 8.039, 25.759], [5.794, 9.48, 23.926], [3.864, 5.348, 27.713], [3.852, 6.758, 29.611], [5.794, 8.134, 29.744], [5.794, 9.473, 27.708]]}, "run_times": ["r²SCAN+rVV10 relaxation of a strained layer in VASP, 2 runs (4 to 32 atoms): 40 to 2,462 s each on 16 vCPUs (AMD EPYC).", "r²SCAN and HSE06 levels of a strained layer in VASP, 2 runs (4 to 32 atoms): 30 to 2,455 s each on 16 vCPUs (AMD EPYC).", "r²SCAN levels of a strained layer, without and with spin–orbit coupling, in VASP, 2 runs (4 to 32 atoms): 31 to 1,103 s each on 16 vCPUs (AMD EPYC, Intel Xeon).", "r²SCAN relaxation of the superlattice in VASP (128 atoms): 1,757 s on 60 vCPUs (AMD EPYC)."]}